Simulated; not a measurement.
{"series": "Responses to fields and strains: AlN with n Zn on cation sites and n O on anion sites, in a cell of 48 formula units, stress-free", "what_changes": "the number n", "about": "These values are gathered from the members' own records, and the series may have further members that aren't given here. A pair of members is compared in the methods that have both. The methods disagree on it if two put it in opposite orders, each by more than any stated margin, and it's otherwise too close to tell if one is within that margin. Signs are counted likewise. A percentage is null where the mean size is within the margin. Agreement between methods doesn't show that they're right.", "quantities": [{"quantity": "the wurtzite phase's static permittivity along c", "methods_and_checks": ["DFT, for one domain at 0 K, from structures that the learned potential PET-MAD proposed. Each functional has its own relaxations. Against measurements, the static permittivity of stress-free cells in r²SCAN+rVV10 had errors of −35 to +15% (9 values) in AlN and its alloys."], "members": [{"member": "n = 0 (Al48N48)", "r²SCAN+rVV10": 9.15, "r²SCAN": 9.17, "PBEsol": 9.79, "LDA": 9.53, "HSE06": 9.15}, {"member": "n = 1 (Al47ZnN47O)", "r²SCAN+rVV10": 9.17, "r²SCAN": 9.19, "PBEsol": 9.82, "LDA": 9.55, "HSE06": 9.17}, {"member": "n = 2 (Al46Zn2N46O2)", "r²SCAN+rVV10": 9.19, "r²SCAN": 9.22, "PBEsol": 9.85, "LDA": 9.57, "HSE06": 9.2}, {"member": "n = 4 (Al44Zn4N44O4)", "r²SCAN+rVV10": 9.28, "r²SCAN": 9.31, "PBEsol": 9.94, "LDA": 9.65, "HSE06": 9.28}], "agreement": {"margin": 0.05, "all methods": {"on_each_member's_sign": {"agree": 4, "disagree": 0}, "on_each_pair's_order": {"agree": 3, "disagree": 0, "too_close_to_tell": 3}}, "r²SCAN against r²SCAN+rVV10": {"on_each_member's_sign": {"agree": 4, "disagree": 0}, "on_each_pair's_order": {"agree": 3, "disagree": 0, "too_close_to_tell": 3}, "mean_difference": 0.025, "mean_absolute_difference_as_percent_of_the_mean_size": 0.3, "mean_absolute_difference_in_changes_between_members_as_percent_of_their_mean_size": 9.8}, "PBEsol against r²SCAN+rVV10": {"on_each_member's_sign": {"agree": 4, "disagree": 0}, "on_each_pair's_order": {"agree": 3, "disagree": 0, "too_close_to_tell": 3}, "mean_difference": 0.652, "mean_absolute_difference_as_percent_of_the_mean_size": 7.1, "mean_absolute_difference_in_changes_between_members_as_percent_of_their_mean_size": 17.1}, "LDA against r²SCAN+rVV10": {"on_each_member's_sign": {"agree": 4, "disagree": 0}, "on_each_pair's_order": {"agree": 3, "disagree": 0, "too_close_to_tell": 3}, "mean_difference": 0.378, "mean_absolute_difference_as_percent_of_the_mean_size": 4.1, "mean_absolute_difference_in_changes_between_members_as_percent_of_their_mean_size": 7.3}, "HSE06 against r²SCAN+rVV10": {"on_each_member's_sign": {"agree": 4, "disagree": 0}, "on_each_pair's_order": {"agree": 3, "disagree": 0, "too_close_to_tell": 3}, "mean_difference": 0.0025, "mean_absolute_difference_as_percent_of_the_mean_size": 0.0, "mean_absolute_difference_in_changes_between_members_as_percent_of_their_mean_size": 7.3}}}, {"quantity": "the wurtzite phase's e33, in C/m²", "methods_and_checks": ["DFT, for one domain at 0 K, from structures that the learned potential PET-MAD proposed. Each functional has its own relaxations. Against measurements, the constants e of stress-free cells in r²SCAN+rVV10 had errors of −13 to +24% (14 values) in AlN and its alloys."], "members": [{"member": "n = 0 (Al48N48)", "r²SCAN+rVV10": 1.51, "r²SCAN": 1.46, "PBEsol": 1.59, "LDA": 1.64, "HSE06": 1.53}, {"member": "n = 1 (Al47ZnN47O)", "r²SCAN+rVV10": 1.5, "r²SCAN": 1.45, "PBEsol": 1.57, "LDA": 1.63, "HSE06": 1.52}, {"member": "n = 2 (Al46Zn2N46O2)", "r²SCAN+rVV10": 1.49, "r²SCAN": 1.44, "PBEsol": 1.56, "LDA": 1.62, "HSE06": 1.51}, {"member": "n = 4 (Al44Zn4N44O4)", "r²SCAN+rVV10": 1.45, "r²SCAN": 1.4, "PBEsol": 1.52, "LDA": 1.58, "HSE06": 1.47}], "agreement": {"margin": 0.015, "all methods": {"on_each_member's_sign": {"agree": 4, "disagree": 0}, "on_each_pair's_order": {"agree": 4, "disagree": 0, "too_close_to_tell": 2}}, "r²SCAN against r²SCAN+rVV10": {"on_each_member's_sign": {"agree": 4, "disagree": 0}, "on_each_pair's_order": {"agree": 4, "disagree": 0, "too_close_to_tell": 2}, "mean_difference": -0.05, "mean_absolute_difference_as_percent_of_the_mean_size": 3.4, "mean_absolute_difference_in_changes_between_members_as_percent_of_their_mean_size": 0.0}, "PBEsol against r²SCAN+rVV10": {"on_each_member's_sign": {"agree": 4, "disagree": 0}, "on_each_pair's_order": {"agree": 4, "disagree": 0, "too_close_to_tell": 2}, "mean_difference": 0.0725, "mean_absolute_difference_as_percent_of_the_mean_size": 4.9, "mean_absolute_difference_in_changes_between_members_as_percent_of_their_mean_size": 15.8}, "LDA against r²SCAN+rVV10": {"on_each_member's_sign": {"agree": 4, "disagree": 0}, "on_each_pair's_order": {"agree": 4, "disagree": 0, "too_close_to_tell": 2}, "mean_difference": 0.13, "mean_absolute_difference_as_percent_of_the_mean_size": 8.7, "mean_absolute_difference_in_changes_between_members_as_percent_of_their_mean_size": 0.0}, "HSE06 against r²SCAN+rVV10": {"on_each_member's_sign": {"agree": 4, "disagree": 0}, "on_each_pair's_order": {"agree": 4, "disagree": 0, "too_close_to_tell": 2}, "mean_difference": 0.02, "mean_absolute_difference_as_percent_of_the_mean_size": 1.3, "mean_absolute_difference_in_changes_between_members_as_percent_of_their_mean_size": 0.0}}}, {"quantity": "the wurtzite phase's d33 with its plane clamped, in pm/V", "methods_and_checks": ["DFT, for one domain at 0 K, from structures that the learned potential PET-MAD proposed. Each functional has its own relaxations. Against measurements, the constants d of stress-free cells in r²SCAN+rVV10 had errors of −22 to +28% (9 values) in AlN and its alloys."], "members": [{"member": "n = 0 (Al48N48)", "r²SCAN+rVV10": 3.92, "r²SCAN": 3.81, "PBEsol": 4.48, "LDA": 4.43, "HSE06": 4.02}, {"member": "n = 1 (Al47ZnN47O)", "r²SCAN+rVV10": 3.93, "r²SCAN": 3.82, "PBEsol": 4.49, "LDA": 4.44, "HSE06": 4.03}, {"member": "n = 2 (Al46Zn2N46O2)", "r²SCAN+rVV10": 3.94, "r²SCAN": 3.83, "PBEsol": 4.48, "LDA": 4.43, "HSE06": 4.04}, {"member": "n = 4 (Al44Zn4N44O4)", "r²SCAN+rVV10": 3.92, "r²SCAN": 3.8, "PBEsol": 4.43, "LDA": 4.39, "HSE06": 4.01}], "agreement": {"margin": 0.05, "all methods": {"on_each_member's_sign": {"agree": 4, "disagree": 0}, "on_each_pair's_order": {"agree": 0, "disagree": 0, "too_close_to_tell": 6}}, "r²SCAN against r²SCAN+rVV10": {"on_each_member's_sign": {"agree": 4, "disagree": 0}, "on_each_pair's_order": {"agree": 0, "disagree": 0, "too_close_to_tell": 6}, "mean_difference": -0.113, "mean_absolute_difference_as_percent_of_the_mean_size": 2.9, "mean_absolute_difference_in_changes_between_members_as_percent_of_their_mean_size": null}, "PBEsol against r²SCAN+rVV10": {"on_each_member's_sign": {"agree": 4, "disagree": 0}, "on_each_pair's_order": {"agree": 0, "disagree": 0, "too_close_to_tell": 6}, "mean_difference": 0.543, "mean_absolute_difference_as_percent_of_the_mean_size": 13.8, "mean_absolute_difference_in_changes_between_members_as_percent_of_their_mean_size": null}, "LDA against r²SCAN+rVV10": {"on_each_member's_sign": {"agree": 4, "disagree": 0}, "on_each_pair's_order": {"agree": 0, "disagree": 0, "too_close_to_tell": 6}, "mean_difference": 0.495, "mean_absolute_difference_as_percent_of_the_mean_size": 12.6, "mean_absolute_difference_in_changes_between_members_as_percent_of_their_mean_size": null}, "HSE06 against r²SCAN+rVV10": {"on_each_member's_sign": {"agree": 4, "disagree": 0}, "on_each_pair's_order": {"agree": 0, "disagree": 0, "too_close_to_tell": 6}, "mean_difference": 0.0975, "mean_absolute_difference_as_percent_of_the_mean_size": 2.5, "mean_absolute_difference_in_changes_between_members_as_percent_of_their_mean_size": null}}}, {"quantity": "the wurtzite phase's thickness coupling kt², in %", "methods_and_checks": ["DFT, for one domain at 0 K, from structures that the learned potential PET-MAD proposed. Each functional has its own relaxations. Against measurements, the coupling of stress-free cells in r²SCAN+rVV10 had errors of −4 to +94% (7 values) in AlN and its alloys."], "members": [{"member": "n = 0 (Al48N48)", "r²SCAN+rVV10": 6.8, "r²SCAN": 6.4, "PBEsol": 7.6, "LDA": 7.9, "HSE06": 7.1}, {"member": "n = 1 (Al47ZnN47O)", "r²SCAN+rVV10": 6.8, "r²SCAN": 6.4, "PBEsol": 7.5, "LDA": 7.9, "HSE06": 7.0}, {"member": "n = 2 (Al46Zn2N46O2)", "r²SCAN+rVV10": 6.7, "r²SCAN": 6.3, "PBEsol": 7.4, "LDA": 7.8, "HSE06": 7.0}, {"member": "n = 4 (Al44Zn4N44O4)", "r²SCAN+rVV10": 6.5, "r²SCAN": 6.1, "PBEsol": 7.1, "LDA": 7.5, "HSE06": 6.7}], "agreement": {"margin": 0.15, "all methods": {"on_each_member's_sign": {"agree": 4, "disagree": 0}, "on_each_pair's_order": {"agree": 3, "disagree": 0, "too_close_to_tell": 3}}, "r²SCAN against r²SCAN+rVV10": {"on_each_member's_sign": {"agree": 4, "disagree": 0}, "on_each_pair's_order": {"agree": 3, "disagree": 0, "too_close_to_tell": 3}, "mean_difference": -0.4, "mean_absolute_difference_as_percent_of_the_mean_size": 6.0, "mean_absolute_difference_in_changes_between_members_as_percent_of_their_mean_size": 0.0}, "PBEsol against r²SCAN+rVV10": {"on_each_member's_sign": {"agree": 4, "disagree": 0}, "on_each_pair's_order": {"agree": 3, "disagree": 0, "too_close_to_tell": 3}, "mean_difference": 0.7, "mean_absolute_difference_as_percent_of_the_mean_size": 10.4, "mean_absolute_difference_in_changes_between_members_as_percent_of_their_mean_size": 60.0}, "LDA against r²SCAN+rVV10": {"on_each_member's_sign": {"agree": 4, "disagree": 0}, "on_each_pair's_order": {"agree": 3, "disagree": 0, "too_close_to_tell": 3}, "mean_difference": 1.08, "mean_absolute_difference_as_percent_of_the_mean_size": 16.0, "mean_absolute_difference_in_changes_between_members_as_percent_of_their_mean_size": 30.0}, "HSE06 against r²SCAN+rVV10": {"on_each_member's_sign": {"agree": 4, "disagree": 0}, "on_each_pair's_order": {"agree": 3, "disagree": 0, "too_close_to_tell": 3}, "mean_difference": 0.25, "mean_absolute_difference_as_percent_of_the_mean_size": 3.7, "mean_absolute_difference_in_changes_between_members_as_percent_of_their_mean_size": 40.0}}}, {"quantity": "the wurtzite phase's C33, in GPa", "methods_and_checks": ["DFT, for one domain at 0 K, from structures that the learned potential PET-MAD proposed. Each functional has its own relaxations. Against measurements, the stiffness of stress-free cells in r²SCAN+rVV10 had errors of −16 to +14% (19 values) in AlN and its alloys."], "members": [{"member": "n = 0 (Al48N48)", "r²SCAN+rVV10": 384.0, "r²SCAN": 384.0, "PBEsol": 354.0, "LDA": 371.0, "HSE06": 381.0}, {"member": "n = 1 (Al47ZnN47O)", "r²SCAN+rVV10": 381.0, "r²SCAN": 380.0, "PBEsol": 351.0, "LDA": 368.0, "HSE06": 377.0}, {"member": "n = 2 (Al46Zn2N46O2)", "r²SCAN+rVV10": 377.0, "r²SCAN": 377.0, "PBEsol": 348.0, "LDA": 365.0, "HSE06": 373.0}, {"member": "n = 4 (Al44Zn4N44O4)", "r²SCAN+rVV10": 371.0, "r²SCAN": 370.0, "PBEsol": 343.0, "LDA": 360.0, "HSE06": 366.0}], "agreement": {"margin": 1.5, "all methods": {"on_each_member's_sign": {"agree": 4, "disagree": 0}, "on_each_pair's_order": {"agree": 6, "disagree": 0}}, "r²SCAN against r²SCAN+rVV10": {"on_each_member's_sign": {"agree": 4, "disagree": 0}, "on_each_pair's_order": {"agree": 6, "disagree": 0}, "mean_difference": -0.5, "mean_absolute_difference_as_percent_of_the_mean_size": 0.1, "mean_absolute_difference_in_changes_between_members_as_percent_of_their_mean_size": 9.3}, "PBEsol against r²SCAN+rVV10": {"on_each_member's_sign": {"agree": 4, "disagree": 0}, "on_each_pair's_order": {"agree": 6, "disagree": 0}, "mean_difference": -29.2, "mean_absolute_difference_as_percent_of_the_mean_size": 7.7, "mean_absolute_difference_in_changes_between_members_as_percent_of_their_mean_size": 16.3}, "LDA against r²SCAN+rVV10": {"on_each_member's_sign": {"agree": 4, "disagree": 0}, "on_each_pair's_order": {"agree": 6, "disagree": 0}, "mean_difference": -12.2, "mean_absolute_difference_as_percent_of_the_mean_size": 3.2, "mean_absolute_difference_in_changes_between_members_as_percent_of_their_mean_size": 16.3}, "HSE06 against r²SCAN+rVV10": {"on_each_member's_sign": {"agree": 4, "disagree": 0}, "on_each_pair's_order": {"agree": 6, "disagree": 0}, "mean_difference": -4.0, "mean_absolute_difference_as_percent_of_the_mean_size": 1.1, "mean_absolute_difference_in_changes_between_members_as_percent_of_their_mean_size": 14.0}}}]}